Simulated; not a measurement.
{"formula": "Cs2PuBr6", "space_group": "Fm-3m", "property": "orbital make-up of the electronic states", "method": {"name": "r²SCAN+U (U = 1 eV on Pu), with Löwdin's projections of the states", "program": "dft", "known_error": "We haven't tested it with a U on an f shell, and without a U another choice of orbitals often changes a share by 10 to 60% of itself, and typically moves a centre by 0.1 eV, or by 0.3 for an early metal's d and 0.7 for a metal's p."}, "notes": ["The DFT code projects the states on free atoms' orbitals, made orthogonal by Löwdin's method, and our own script averages over energy, so counts and shares are approximate.", "A shell's centre is the mean energy of the middle 80% of its filled states, over all its element's atoms, and its marks are the means around their 10% and 90% points. Its count includes its share of the bonds, so a formally empty shell has one too.", "Energies are from the valence-band top, and states are counted down to −12 eV, or −17 for Cs 5p, Pu 6d and Br 4p. A shell may have gaps between its marks, so its centre is a mean and needn't be a level. Weight in a distant band can pull a mark far out, and the centre too.", "The U lowers the filled states of the shell that it acts on and raises the empty ones, so these figures depend on its size.", "In reality the 5f states of Pu are much changed by spin–orbit coupling and by correlation, which are left out, so their figures are only a rough guide.", "The shares of the highest filled and the lowest empty state are means over any states that are degenerate with them. Those within 0.3 eV can differ, since a flatter band nearby can outweigh that state.", "The rest of the states lies in shells that aren't named, such as most elements' outer s, or in no orbital, as between the atoms. Most metals' empty p shells aren't projected on, so their neighbours' counts and shares take in part of that weight.", "The empty d shell of Cs isn't projected on, so the other atoms' shares take in part of that weight.", "The d shell of Pu is wide enough to take in part of the neighbours' states, so its weight in the filled states can be too high.", "These states are calculated without spin–orbit coupling, which would split Br 4p and Cs 5p.", "The remaining notes are on the crystal's structure and ground state.", "r²SCAN+U can choose the wrong magnetic order, or give one to a crystal that really has none."], "caution": "The crystal's structure or ground state is in some doubt; see the notes after the results.", "values": {"filled_shells": {"Cs 5p": {"electrons_per_atom": 6.0, "centre_eV": -6.69, "lower_mark_eV": -6.7, "upper_mark_eV": -6.6}, "Pu 6d": {"electrons_per_atom": 2.4, "centre_eV": null, "lower_mark_eV": null, "upper_mark_eV": -1.5}, "Pu 5f": {"electrons_per_atom": 4.9, "centre_eV": -1.65, "lower_mark_eV": -2.2, "upper_mark_eV": -0.4}, "Br 4p": {"electrons_per_atom": 5.4, "centre_eV": -1.21, "lower_mark_eV": -2.2, "upper_mark_eV": -0.4}}, "shares_within_0.3_eV_of_the_valence_band_top_percent": {"Br 4p": 86, "Pu 5f": 13, "the rest": 1}, "shares_within_0.3_eV_of_the_conduction_band_bottom_percent": {"Pu 5f": 81, "Br 4p": 17, "the rest": 1}, "shares_of_the_highest_filled_state_percent": {"Br 4p": 66, "Pu 5f": 33, "the rest": 1}, "shares_of_the_lowest_empty_state_percent": {"Pu 5f": 92, "Br 4p": 7, "the rest": 1}}, "structure": {"cell": {"a": 11.175}, "sites": [["Cs", "8c", 0.25, 0.25, 0.25], ["Pu", "4a", 0, 0, 0], ["Br", "24e", 0.2471, 0, 0]], "relaxed_in": "r²SCAN+U (U = 1 eV on Pu)", "starting_structure": "a calculated one from the Alexandria database"}, "ground_state": {"method": "r²SCAN+U", "program": "dft", "energy_above_hull_meV_per_atom": 0, "magnetic_order": "antiferromagnetic"}, "notes_on_the_results": {"notes": ["Part of Pu 6d lies far down, among the s bands, which pull its lower mark down to −13.5 eV, and can pull its centre too, which comes out at −4.03 eV, so neither is given as a value.", "The highest energy at which Cs 5p holds most of the states is −6.63 eV, and the next band begins 3.65 eV above that.", "The remaining notes are on the crystal's structure and ground state.", "The ground state's moments on plutonium are the spins alone, without the orbital moments that spin–orbit coupling brings. The real moments on plutonium, and their order, may be quite different, or they may vanish.", "The spins lie 7.9 Å or more apart and hardly couple, so they would be paramagnetic at all but the lowest temperatures.", "An order of the f orbitals strains the crystal by up to 1.1% and shifts atoms by up to 0.02 Å, which is averaged out in the structure that is given.", "The electrons with a U may settle in several states, and this is the lowest that a search found in this cell. An order of f orbitals can distort a crystal far more here than it really does."]}, "run_times": {"this_property": ["r²SCAN+U single point with density of states (18 atoms, 48 k-points, 405-point k-mesh for the density of states, spin-polarised): 2.2 min on 16 vCPUs (Intel Xeon)."]}}